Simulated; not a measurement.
{"formula": "Ti2NiAs2", "space_group": "P6_3/mmc", "property": "Bader charges", "method": {"name": "r²SCAN, with Bader's analysis of the density", "program": "our DFT code", "known_error": "In our tests on over 100 crystals, our DFT code's and VASP's mean charges of an element differed by 0.01 e in the median, and by about 0.3 e at most, in perchlorates, where our DFT code's match a calculation with all the electrons."}, "notes": ["Sites are numbered by element in the order of the structure's list, and are given only where an element's atoms differ by 0.05 e or more.", "A Bader charge is not an oxidation state: in a salt it's usually smaller, and in an alloy it also counts how the atoms share the space.", "Our own script averages the atoms' charges, and gives any maximum of the density on a bond between two like atoms of a non-metal or metalloid to those atoms.", "Electrons between the atoms, as in an electride, count as an atom's unless the density has a maximum there."], "structure": {"cell": {"a": 3.838, "c": 12.012}, "sites": [["Ti", "4f", "1/3", "2/3", 0.6103], ["Ni", "2b", 0, 0, 0.25], ["As", "2a", 0, 0, 0], ["As", "2c", "1/3", "2/3", 0.25]], "relaxed_in": "r²SCAN", "starting_structure": "a calculated one from the Alexandria database"}, "values": {"mean_charges_e": {"Ti": 1.45, "Ni": -0.42, "As": -1.23}, "charges_of_unlike_sites_e": {"As1": -1.51, "As2": -0.96}, "mean_basin_volumes_Å3": {"Ti": 10.5, "Ni": 12.5, "As": 21.6}}, "ground_state": {"method": "r²SCAN", "program": "our DFT code", "energy_above_hull_meV_per_atom": 67, "magnetic_order": "none"}, "run_times": {"this_property": ["Our DFT code, r²SCAN single point with Bader charges (10 atoms, 676 k-points): 32 s on 4 vCPUs (Intel Xeon)."]}}